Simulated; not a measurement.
{"formula": "Bi3FeMo2O12", "space_group": "C2/c", "property": "relaxed structure and ground state", "method": {"name": "r²SCAN+U (U = 2.5 eV on Fe and 2.7 eV on Mo)", "program": "dft", "spin_orbit_shift_from": {"band gap": "r²SCAN+U+SOC", "formation energy": "r²SCAN+U+SOC"}, "in_general": "The crystal is relaxed with density functional theory in a plane-wave PAW code, using r²SCAN+U, with spin. That is r²SCAN, a meta-GGA functional, with Dudarev's U of 1.4 eV on Ti, 1 eV on V, 1 eV on Cr, 1.7 eV on Mn, 2.5 eV on Fe, 2.3 eV on Co, 2.4 eV on Ni, 2.7 eV on Mo and 3 eV on W. DFT starts from a learned potential's guess (PET-MAD or PET-OMat) where that lies near the starting structure, and from the starting structure too where the guess goes far. A few collinear magnetic orders are tried wherever a moment survives, and the relaxation keeps the starting symmetry unless such an order, or an order of the orbitals, lowers it. All this is at 0 K, for perfectly ordered crystals, without zero-point energy, spin–orbit coupling or long-range dispersion forces. Each U acts on the metal's d orbitals, made orthogonal to its neighbours' orbitals. Shinagawa et al. fitted the values to oxides' enthalpies and cathodes' voltages (2026, arXiv:2611.35542), and we refitted V's and Fe's to measured enthalpies, since theirs act on other orbitals and are too strong on these. With a U the d electrons can settle in several states. So where a magnetic ion's electrons have a choice of orbitals, or a magnet has little or no gap, the DFT code searches for the lowest state within the cell. Where its orbitals have less symmetry than the crystal, the atoms are free to follow. Bonding puts some charge into orbitals that are formally empty, most often under 0.4 of an electron for each orbital and spin, but up to about 0.75 in those that point at the anions around trivalent or tetravalent Mn or Ni. So a d shell's printed occupations add up to more than its ion's count, by about 0.3 for a divalent ion in an oxide, 1 for a trivalent one, 2 for a tetravalent one, and 2 to 4.5 where it is formally empty.", "caveats": ["The edges weren't searched for, so the gap with spin–orbit coupling may be narrower.", "The reference energies of O₂, F₂, Cl₂ and each metal with a U, and most values of U, were fitted to measured formation enthalpies, which may have included this crystal's.", "Iron's U was chosen here to suit measured enthalpies, one measured voltage and the measured band gap of Fe₂O₃."]}, "structure": {"cell": {"a": 16.95, "b": 11.656, "c": 5.283, "beta": 107.41}, "sites": [["Bi", "4e", 0, 0.1537, 0.25], ["Bi", "8f", 0.1515, 0.3873, 0.4071], ["Fe", "4e", 0, 0.6198, 0.25], ["Mo", "8f", 0.1684, 0.1275, 0.924], ["O", "8f", 0.0497, 0.2953, 0.5277], ["O", "8f", 0.0876, 0.4583, 0.0056], ["O", "8f", 0.092, 0.0464, 0.6963], ["O", "8f", 0.1153, 0.2089, 0.1178], ["O", "8f", 0.2171, 0.2123, 0.74], ["O", "8f", 0.2464, 0.0415, 0.1423]], "relaxed_in": "r²SCAN+U (U = 2.5 eV on Fe and 2.7 eV on Mo)", "starting_structure": "a calculated one from the Materials Project", "before_relaxation": {"space_group": "C2/c", "cell": {"a": 17.137, "b": 11.834, "c": 5.348, "beta": 107.61}, "sites": [["Bi", "4e", 0, 0.1559, 0.25], ["Bi", "8f", 0.1519, 0.3876, 0.41], ["Fe", "4e", 0, 0.6181, 0.25], ["Mo", "8f", 0.1681, 0.1284, 0.9244], ["O", "8f", 0.0498, 0.2967, 0.5293], ["O", "8f", 0.0879, 0.4585, 0.0076], ["O", "8f", 0.0904, 0.0475, 0.6969], ["O", "8f", 0.1158, 0.2095, 0.1231], ["O", "8f", 0.2167, 0.2124, 0.737], ["O", "8f", 0.247, 0.0416, 0.1417]]}}, "values": {"volume_Å3_per_atom": 13.83, "density_g_per_cm3": 7.11, "formation_energy_eV_per_atom": -1.743, "band_gap_eV": 2.74, "formation_energy_with_spin_orbit_eV_per_atom": -1.658, "band_gap_with_spin_orbit_eV": 2.61, "magnetic_order": "antiferromagnetic", "net_spin_moment_μB_per_formula_unit": 0.0, "largest_atomic_spin_moment_μB": 3.85}, "notes_on_the_results": {"notes": ["Relaxed Bi₃FeMo₂O₁₂: space group C2/c, 36 atoms in the primitive cell, 13.83 Å³ per atom, 7.11 g/cm³", "Neighbours: Bi1 has 8 O (4 at 2.20 to 2.35 and 4 at 2.71 to 2.87 Å). Bi2 has 8 O at 2.23 to 2.82 Å. Fe has 4 O at 1.91 Å [FeO₄ tetrahedron, angles 102 to 123°]. Mo has 4 O (2 at 1.76, 1 at 1.78 and 1 at 1.82 Å) [MoO₄ tetrahedron, angles 106 to 114°]. O1 and O2 have 1 Fe at 1.91 Å and 2 Bi at 2.20 to 2.28 Å. O3, O5 and O6 have 1 Mo at 1.76 to 1.78 Å and 2 Bi at 2.56 to 2.87 Å. O4 has 1 Mo at 1.82 Å and 2 Bi at 2.35 and 2.54 Å. The shortest Bi–Fe distance is 3.56 Å, Bi–Bi 3.66 Å, Bi–Mo 3.76 Å, Fe–Fe 3.84 Å and Mo–Mo 3.89 Å.", "Formation energy: −1.743 eV per atom, from rhombohedral Bi (space group R-3m), Fe's fitted energy, Mo's fitted energy and O₂'s fitted energy.", "Magnetism: antiferromagnetic, with no net moment. Spins are opposed in half of the Fe–Fe pairs at 3.84 Å and in all at 5.28 Å. The spins form (1 1 −1) layers 1.2 to 3.6 Å apart, two up and two down. The moments within atomic spheres, whose radii are about 0.4 of each atom's shortest bond and so grow with it, are Fe ±3.85, O1 ±0.12, O2 ±0.12 μB.", "This is the lowest state found from ten collinear starts. On the structure relaxed from parallel spins, rougher runs with fewer k-points give the states these energies in meV per Fe, by the share of Fe–Fe pairs that are opposed: this order (half at 3.84 Å and none at 8.64 Å), −4.2; half at 3.84 Å and half at 8.64 Å, −4.1; half at 3.84 Å and all at 8.64 Å, −4.1; all at 3.84 Å and all at 8.64 Å, −1.9; parallel, 0. With the full k-points, and relaxed only where that promised a gain, this state lies 4.2 meV per Fe below parallel spins. Relaxing this order promised next to no gain, so its structure is the one to which the parallel start relaxed. The list leaves out further states, from −1.9 up.", "Occupations of the d shells' natural orbitals, out of 1 for each spin, with U = 2.5 eV on Fe and 2.7 eV on Mo: Fe, majority 1.00, 0.99 × 4 and minority 0.23, 0.19, 0.17, 0.12, 0.11; Mo, 0.41, 0.40 × 2, 0.39, 0.38 in both spins.", "Band gap (r²SCAN+U): 2.74 eV. Whether it is direct is left open, since the calculated cell, of 72 atoms, is nearly 6 copies of a smaller one, whose bands it folds together.", "Band gap in r²SCAN+U, with spin–orbit coupling: 2.61 eV, against 2.74 eV without it. The edges weren't searched for, so the gap with it may be narrower.", "Spin moments in μB with the coupling (and without it, on the same k-mesh), given without their signs, and started from the ground state's own along c: Fe 3.84 (3.85). Orbital moments aren't counted.", "In r²SCAN+U the coupling raises the formation energy by 0.085 eV per atom, to −1.658."]}, "run_times": {"this_calculation": ["The learned potential PET-OMat, first guess at the structure, which DFT may not use (36 atoms): 9 s on 4 vCPUs (Intel Xeon).", "r²SCAN+U single point, 7 runs (spin-polarised): from 11 s (36 atoms, 24 k-points) to 52 s (36 atoms, 105 k-points) on 16 vCPUs, summing to 2.9 min.", "r²SCAN+U single point, 10 runs (light settings): from 19 s (36 atoms, 16 k-points, spin-polarised) to 2.0 min (72 atoms, 8 k-points, spin-polarised) on 4 vCPUs, summing to 8.8 min.", "r²SCAN+U single point (72 atoms, 48 k-points, spin-polarised): 7 s on one H100 GPU.", "r²SCAN+U relaxation (36 atoms, 24 k-points, spin-polarised, 8 steps): 30 s on 16 vCPUs (AMD EPYC).", "r²SCAN+U single point with band energies, 3 runs (72 atoms, 48 k-points, spin-polarised): from 2.7 min (bands at 36 k-points) to 3.1 min (bands at 37 k-points) on 16 vCPUs (AMD EPYC), summing to 8.9 min.", "r²SCAN+U+SOC single point with band energies (72 atoms, 8 k-points, bands at 16 k-points): 23 min on 32 vCPUs (Intel Xeon).", "Together these used 16 vCPU-hours and 7 s of an H100."]}}